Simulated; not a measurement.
{"formula": "BiCu6O8", "space_group": "Fm-3m", "property": "shifts of the vibrations at Γ with pressure", "method": {"name": "harmonic modes at Γ, from force constants by displacements in r²SCAN, in cells with 1% less and more volume, with the shape and atoms relaxed, in the same magnetic order", "program": "The DFT code, with our own scripts for the modes and their slopes", "known_error": "We haven't tested a magnet's slopes against measurement, but in 14 insulators without moments, half of 62 measured slopes, all under 10 cm⁻¹ per GPa, were met within 0.4."}, "notes": ["A Grüneisen parameter is −d ln ν/d ln V, and a slope is that times the frequency over the bulk modulus, both at zero pressure and 0 K.", "In our tests, two codes' Grüneisen parameters differed by up to 0.15 for lines above 170 cm⁻¹, and mostly by up to 0.4 for those from 90 to 150, and none under 90 was compared. For a line near 90 cm⁻¹ that pressure softens fast, they were −5.9 and −4.4.", "Polar modes are taken at their transverse frequencies.", "In our tests on 20 non-magnetic metals in r²SCAN, 1.5 times the k-points along each axis changed the highest line's Grüneisen parameter by 3% or less in 18, and by 10 and 14% in the other two.", "The magnetic order lowers the symmetry, and so splits some lines. Their means are given.", "The k-points can move a metal's low modes far: in our tests a denser mesh raised one by half in one metal, and made a large imaginary one real in another.", "The vibrations are calculated without spin–orbit coupling, which can shift them with such heavy atoms.", "The remaining notes are on the crystal's structure and ground state.", "r²SCAN binds monovalent Cu in oxides too weakly against divalent Cu and the metal, by about 0.1 eV for each Cu atom in our test against measurement. So it makes Cu₂O unstable against CuO and Cu, though the real one is stable.", "r²SCAN can choose the wrong magnetic order, or give one to a crystal that really has none."], "caution": "The crystal's structure or ground state is in some doubt; see the notes after the results.", "values": {"highest_mode_slope_cm-1_per_GPa": 6.5, "highest_mode_gruneisen_parameter": 1.72, "least_gruneisen_parameter_of_modes_from_50_cm-1": -1.0, "modes": [{"frequency_cm-1": 108, "symmetry": "Eu", "allowed_in": "neither Raman nor infrared", "gruneisen_parameter": -1.0, "slope_cm-1_per_GPa": -0.8, "kinetic_energy_and_motion": "Cu 77%, O 23%"}, {"frequency_cm-1": 121, "symmetry": "T1u", "allowed_in": "infrared", "gruneisen_parameter": 1.1, "slope_cm-1_per_GPa": 1.0, "kinetic_energy_and_motion": "Bi 57%, Cu 40%"}, {"frequency_cm-1": 141, "symmetry": "T2u", "allowed_in": "neither Raman nor infrared", "gruneisen_parameter": -0.7, "slope_cm-1_per_GPa": -0.7, "kinetic_energy_and_motion": "Cu 98%"}, {"frequency_cm-1": 194, "symmetry": "T1u", "allowed_in": "infrared", "gruneisen_parameter": 0.3, "slope_cm-1_per_GPa": 0.4, "kinetic_energy_and_motion": "Cu 90%"}, {"frequency_cm-1": 206, "symmetry": "T2u", "allowed_in": "neither Raman nor infrared", "gruneisen_parameter": 0.52, "slope_cm-1_per_GPa": 0.8, "kinetic_energy_and_motion": "Cu 88%"}, {"frequency_cm-1": 289, "symmetry": "A2u", "allowed_in": "neither Raman nor infrared", "gruneisen_parameter": 2.17, "slope_cm-1_per_GPa": 4.5, "kinetic_energy_and_motion": "Cu 98%"}, {"frequency_cm-1": 303, "symmetry": "T1u", "allowed_in": "infrared", "gruneisen_parameter": 1.51, "slope_cm-1_per_GPa": 3.3, "kinetic_energy_and_motion": "Cu 83%"}, {"frequency_cm-1": 361, "symmetry": "T1g", "allowed_in": "neither Raman nor infrared", "gruneisen_parameter": 2.45, "slope_cm-1_per_GPa": 6.4, "kinetic_energy_and_motion": "O 100%; stretches Cu–O"}, {"frequency_cm-1": 404, "symmetry": "T1u", "allowed_in": "infrared", "gruneisen_parameter": 1.22, "slope_cm-1_per_GPa": 3.5, "kinetic_energy_and_motion": "O 80%, Cu 20%"}, {"frequency_cm-1": 407, "symmetry": "T2g", "allowed_in": "Raman", "gruneisen_parameter": 1.08, "slope_cm-1_per_GPa": 3.1, "kinetic_energy_and_motion": "O 100%"}, {"frequency_cm-1": 455, "symmetry": "A2u", "allowed_in": "neither Raman nor infrared", "gruneisen_parameter": 0.96, "slope_cm-1_per_GPa": 3.1, "kinetic_energy_and_motion": "O 98%"}, {"frequency_cm-1": 466, "symmetry": "T2g", "allowed_in": "Raman", "gruneisen_parameter": 1.58, "slope_cm-1_per_GPa": 5.3, "kinetic_energy_and_motion": "O 100%; stretches Cu–O"}, {"frequency_cm-1": 478, "symmetry": "Eu", "allowed_in": "neither Raman nor infrared", "gruneisen_parameter": 2.24, "slope_cm-1_per_GPa": 7.7, "kinetic_energy_and_motion": "O 77%, Cu 23%; stretches Cu–O"}, {"frequency_cm-1": 513, "symmetry": "T2u", "allowed_in": "neither Raman nor infrared", "gruneisen_parameter": 1.89, "slope_cm-1_per_GPa": 7.0, "kinetic_energy_and_motion": "O 85%; stretches Cu–O"}, {"frequency_cm-1": 517, "symmetry": "A1g", "allowed_in": "Raman", "gruneisen_parameter": 0.05, "slope_cm-1_per_GPa": 0.2, "kinetic_energy_and_motion": "O 100%"}, {"frequency_cm-1": 517, "symmetry": "Eg", "allowed_in": "Raman", "gruneisen_parameter": 1.36, "slope_cm-1_per_GPa": 5.1, "kinetic_energy_and_motion": "O 100%; stretches Cu–O"}, {"frequency_cm-1": 529, "symmetry": "T1u", "allowed_in": "infrared", "gruneisen_parameter": 1.72, "slope_cm-1_per_GPa": 6.5, "kinetic_energy_and_motion": "O 86%; stretches Cu–O"}], "bulk_modulus_GPa": 139}, "structure": {"cell": {"a": 9.303}, "sites": [["Bi", "4a", 0, 0, 0], ["Cu", "24d", 0, 0.25, 0.25], ["O", "32f", 0.1447, 0.1447, 0.1447]], "relaxed_in": "r²SCAN", "starting_structure": "a calculated one, made by putting other elements into a structure from the Materials Project or the Crystallography Open Database and relaxing it with the learned potential PET-OMat"}, "ground_state": {"method": "r²SCAN", "program": "dft", "energy_above_hull_meV_per_atom": 67, "magnetic_order": "antiferromagnetic"}, "notes_on_the_results": {"notes": ["A separate calculation of its harmonic spectrum, by frozen waves, found no imaginary mode at its own wavevectors.", "The remaining notes are on the crystal's structure and ground state.", "In its magnetic order, a distortion strains the crystal by up to 0.3% and shifts atoms by up to 0.02 Å, which is averaged out in the structure that is given.", "Without a U, the gap in r²SCAN of a compound with moments on an open d shell can be several times too narrow."]}, "run_times": {"this_property": ["r²SCAN relaxation in a fixed cell, 5 runs (30 atoms, 216 k-points, spin-polarised): from 54 s (1 step) to 1.9 min (5 steps) on 16 vCPUs (AMD EPYC), summing to 6.5 min.", "r²SCAN finite-difference Γ-point phonons with their ground state, 2 runs (30 atoms, 216 k-points, spin-polarised): 96 min to 2.5 h each on 16 vCPUs (AMD EPYC).", "r²SCAN finite-difference Γ-point phonons with their ground state (30 atoms, 216 k-points, spin-polarised): 48 min on 32 vCPUs (AMD EPYC).", "Together these used 93 vCPU-hours."]}}